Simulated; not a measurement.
{"formula": "Co3Ir", "space_group": "P6_3/mmc", "property": "magnetocrystalline anisotropy and orbital moments", "method": {"name": "r²SCAN with spin–orbit coupling, in the projected form, by second variation, summed by tetrahedra, without the spins' canting", "program": "dft", "known_error": "On 20 ferromagnetic metals in our tests, given their measured structures and orders, it had the measured easy direction for 16 and the anisotropy constant within a factor of two for 10, but another order can reverse its sign. r²SCAN has no unique form for spins that can tilt. On 60 random magnets with small cells, in the DFT code but with smearing, older PAW data and coarser k-meshes, the spin–orbit part in its multicollinear form, which we trust less, differed from the projected form's by a median of 21%, and had the other sign for 6."}, "notes": ["The anisotropy field is 2K/M, the magnetic hardness is √(K/μ₀M²), and the bound on the energy product is for a coercivity as large as that field.", "With so heavy an element, second variation can be a third off a self-consistent result.", "The anisotropy is for 0 K, and includes the dipolar energy. We haven't tested the orbital moments against measurements.", "The remaining notes are on the crystal's structure and ground state.", "r²SCAN puts the magnetic metals Cr, Fe and Co too low in energy beside many of their compounds, so one that has been made can seem unstable, most of all where that element is among its competing phases.", "The magnetic orders were compared without spin–orbit coupling, which is strong on Ir, and can change which is lowest.", "r²SCAN can give a metal moments that are too large, or that the real one lacks, and can choose the wrong order."], "values": {"anisotropy_constant_MJ_per_m3": 5.01, "anisotropy_energy_meV_per_magnetic_atom": 0.49, "easy_axis": "c", "direction_is_clear_of_the_k_point_error": true, "anisotropy_field_T": 7.8, "magnetic_hardness_parameter": 1.55, "bound_on_the_energy_product_kJ_per_m3": 523, "spin_magnetisation_T": 1.62, "orbital_moments_μB": {"spins along c": {"Co": 0.117, "Ir": 0.122}, "spins along a": {"Co": 0.109, "Ir": 0.115}}}, "structure": {"cell": {"a": 5.144, "c": 4.113}, "sites": [["Co", "6h", 0.8377, 0.6754, 0.25], ["Ir", "2c", "1/3", "2/3", 0.25]], "relaxed_in": "r²SCAN", "starting_structure": "a calculated one from the Open Quantum Materials Database"}, "ground_state": {"method": "r²SCAN", "program": "dft", "energy_above_hull_meV_per_atom": 16, "magnetic_order": "ferromagnetic"}, "notes_on_the_results": {"notes": ["Spin–orbit coupling is added to the collinear state by second variation. In r²SCAN the spin moments within atomic spheres are Co 2.04, Ir 0.84 μB. The magnetic atoms are taken to be those of Co.", "The easy axis is c. Spins at right angles to it, along a, cost 0.49 meV per magnetic atom more, so K = 5.01 MJ/m³, to within about 0.32 from the k-points and how they are summed.", "In meV per magnetic atom, the energy along a less that along c is made of +0.46 from spin–orbit coupling in second variation with smearing, +0.02 from removing the smearing and +0.00 from the dipolar fields between the atoms (without a sample's shape). Half the change in each element's spin–orbit energy is Co −0.07, Ir +0.48. That splits what two elements cause together equally between them, and would add up to the first part if second order were exact.", "Orbital moments are means over a site's atoms, projected on orthogonalised (Löwdin) atomic orbitals, in second variation, and positive where parallel to the atom's spin.", "The dipolar part is summed over the spin density of the run without spin–orbit coupling. It leaves out each atom's field on itself, taking an atom to be all the points that lie nearest to it.", "In its projected form, r²SCAN sees the spin density only along the direction that is being tested, so a tilt of the spins away from that direction has no exchange field. Symmetry lets the spins cant when they lie along some of these directions. The projected form leaves out the energy of that canting, which can exceed the whole anisotropy, and reverse its sign.", "The finest k-mesh has 3,528 points. The directions' energies are summed on it by tetrahedra, which have no smearing but converge more slowly with the k-mesh. The density, the spin and orbital moments and the elements' shares have a Gaussian smearing of 0.1 eV. The PAW data and the cutoff, of 627 eV, are the defaults of the DFT code."]}, "run_times": {"this_property": ["r²SCAN single point (8 atoms, 441 k-points, spin-polarised): 28 s on 4 vCPUs (Intel Xeon).", "NumPy and SciPy, dipolar sum over the spin density: 6 s on 4 vCPUs (Intel Xeon).", "r²SCAN single point with force-theorem magnetic anisotropy, continued from the converged state (8 atoms, 441 k-points, 3,528-point k-mesh for the non-self-consistent bands, spin-polarised): 4.8 min on 4 vCPUs (Intel Xeon).", "Together these used 21 vCPU-minutes."]}}